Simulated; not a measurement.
{"material": "amorphous Ti₀.₈Ga₀.₂O₁.₉ on GaAs", "family": "amorphous insulators on silicon, germanium and other cubic channels", "design": {"channel": "GaAs", "host": "Ti", "guest": "Ga", "share": 0.2, "nitrogen": 0}, "what": "one periodic stack of amorphous Ti₀.₈Ga₀.₂O₁.₉ and GaAs(001), with two interfaces", "formula": "Ga58Ti40As40O107", "method": "A stack is periodic, with two abrupt interfaces on GaAs(001), and has no native oxide, interlayer, hydrogen or fixed charge. Both of the channel's faces end in Ga. The insulator has just enough extra anions to take the electrons of the faces' cut bonds. The insulator was melted and quenched between the faces by the learned potential PET-MAD, with every mass set to 25 u, under restraints that keep the channel whole, its back bonds free of anions, the anions apart and the film unpolarised. Then r²SCAN relaxed it for up to about eight steps at one k-point, with the channel's inner planes held, and lined up the two sides by the potentials at their atoms. The insulator's edges are medians over 6 cells of the glass alone, which PET-MAD quenched and r²SCAN relaxed. They are from PBE0 with 1/ε∞ of exact exchange, in one snapshot of PET-MAD's zero-point and 300 K vibrations. The channel's edges are HSE06's at r²SCAN's lattice, with the valence edge raised as spin–orbit coupling raises r²SCAN's. The code is our DFT code, but for the channel's lattice and spin–orbit shift and the glass's ε∞, which are VASP's.", "check_against_measurements": {"summary": "This method failed its check, against internal photoemission from one group on 12 channels and photoemission from seven groups on silicon. Between channels, a change in the insulator's conduction edge over the channel's valence edge was 0.68 eV off (root mean square), where 0.5 was allowed and predicting no change gives 0.70. A change of insulator was 0.69 eV off for electrons, against 0.64, and 0.87 for holes, against 0.92. Without silica, both were about twice as far off as predicting no change. Against internal photoemission, the conduction edges of insulators other than silica lay 0.5 eV too low on silicon, on average, and 0.5 eV too high on germanium. Barriers for holes were 0.7 eV too high on average, and Al₂O₃'s and HfO₂'s on silicon 0.9 to 2.3 eV too high. Nine of the alloy channels weren't compared, SiGe among them. The channel's gap, which the barrier for electrons subtracts, is unchecked, as are the density, the permittivity and the bonds.", "properties": {}}, "caveats": ["The potential feels no long-range field, and it sets where the ions near the interface end up, and so the interface's dipole. Melting eight pairs again in r²SCAN moved their mean barriers by up to 0.7 eV, and the standard errors leave that out.", "A stack has a gap if r²SCAN gives it over 0.3 eV at its one k-point. The others are averaged in, and the mean is unsound if they are the majority.", "By our own rule, a cell is partly crystallised if its cations' strongest Bragg peak is over half a perfect crystal's. Glassy ones have 0.15 to 0.4 of it, and some lie between.", "The hybrid's gaps of these glasses can miss those of real films by about 2 eV either way. Silica's is 9.9 eV against a measured 8.9 (Afanas'ev and Stesmans, 2000)."], "this_stack": {"electron_barrier_ev": 0.764, "hole_barrier_ev": 2.837, "r2scan_gap_at_one_k_point_ev": 1.438}, "mean_of_all_stacks": {"electron_barrier_ev": 0.696, "hole_barrier_ev": 2.906, "percent_with_a_gap": 90.0}, "partly_crystallised": false, "strongest_bragg_peak_of_the_cations": 0.227, "mean_atom_of_the_channel_faces": {"bonds_to_insulator_anions": 2.062, "bonds_to_insulator_cations": 0.188, "bonds_along_the_face": 0.0, "share_with_under_four_bonds": 0.0}, "largest_force_left_ev_angstrom": 0.111, "quench_ps": 13.8, "structure_from_learned_potential": {"lattice_angstrom": [[11.336, 0.0, 0.0], [0.0, 11.336, 0.0], [0.0, 0.0, 34.408]], "sites_fractional": [["Ga", 0.9856, 0.9788, 0.4021], ["Ga", 0.2738, 0.2621, 0.4174], ["Ga", 0.9829, 0.499, 0.4063], ["Ga", 0.2453, 0.7484, 0.4076], ["Ga", 0.5258, 0.031, 0.4192], ["Ga", 0.7519, 0.262, 0.4176], ["Ga", 0.4888, 0.4871, 0.4071], ["Ga", 0.776, 0.7662, 0.4098], ["As", 0.1298, 0.3724, 0.3749], ["As", 0.3806, 0.1256, 0.3741], ["As", 0.1302, 0.8735, 0.3647], ["As", 0.3769, 0.6273, 0.3694], ["As", 0.6291, 0.3732, 0.3706], ["As", 0.8623, 0.1264, 0.3719], ["As", 0.6266, 0.8832, 0.3755], ["As", 0.8725, 0.6296, 0.365], ["Ga", 0.9994, 0.2479, 0.3325], ["Ga", 0.2553, 0.006, 0.3292], ["Ga", 0.002, 0.7507, 0.3265], ["Ga", 0.2489, 0.4973, 0.3304], ["Ga", 0.5002, 0.2495, 0.3302], ["Ga", 0.7467, 0.0011, 0.3299], ["Ga", 0.5047, 0.7552, 0.3309], ["Ga", 0.7473, 0.4989, 0.3281], ["As", 0.125, 0.125, 0.2883], ["As", 0.375, 0.375, 0.2883], ["As", 0.125, 0.625, 0.2883], ["As", 0.375, 0.875, 0.2883], ["As", 0.625, 0.125, 0.2883], ["As", 0.875, 0.375, 0.2883], ["As", 0.625, 0.625, 0.2883], ["As", 0.875, 0.875, 0.2883], ["Ga", 0.0, 0.0, 0.2471], ["Ga", 0.25, 0.25, 0.2471], ["Ga", 0.0, 0.5, 0.2471], ["Ga", 0.25, 0.75, 0.2471], ["Ga", 0.5, 0.0, 0.2471], ["Ga", 0.75, 0.25, 0.2471], ["Ga", 0.5, 0.5, 0.2471], ["Ga", 0.75, 0.75, 0.2471], ["As", 0.125, 0.375, 0.2059], ["As", 0.375, 0.125, 0.2059], ["As", 0.125, 0.875, 0.2059], ["As", 0.375, 0.625, 0.2059], ["As", 0.625, 0.375, 0.2059], ["As", 0.875, 0.125, 0.2059], ["As", 0.625, 0.875, 0.2059], ["As", 0.875, 0.625, 0.2059], ["Ga", 0.0, 0.25, 0.1647], ["Ga", 0.25, 0.0, 0.1647], ["Ga", 0.0, 0.75, 0.1647], ["Ga", 0.25, 0.5, 0.1647], ["Ga", 0.5, 0.25, 0.1647], ["Ga", 0.75, 0.0, 0.1647], ["Ga", 0.5, 0.75, 0.1647], ["Ga", 0.75, 0.5, 0.1647], ["As", 0.125, 0.125, 0.1236], ["As", 0.375, 0.375, 0.1236], ["As", 0.125, 0.625, 0.1236], ["As", 0.375, 0.875, 0.1236], ["As", 0.625, 0.125, 0.1236], ["As", 0.875, 0.375, 0.1236], ["As", 0.625, 0.625, 0.1236], ["As", 0.875, 0.875, 0.1236], ["Ga", 0.9999, 0.0009, 0.0838], ["Ga", 0.2501, 0.2539, 0.0776], ["Ga", 0.0046, 0.49, 0.0814], ["Ga", 0.2476, 0.7557, 0.0813], ["Ga", 0.4958, 0.0007, 0.0816], ["Ga", 0.7505, 0.2543, 0.0838], ["Ga", 0.4923, 0.503, 0.0814], ["Ga", 0.7547, 0.7459, 0.0842], ["As", 0.1201, 0.378, 0.0317], ["As", 0.3729, 0.1212, 0.0355], ["As", 0.1172, 0.8822, 0.0399], ["As", 0.3664, 0.6321, 0.0387], ["As", 0.6212, 0.3714, 0.0433], ["As", 0.88, 0.131, 0.045], ["As", 0.6318, 0.8737, 0.0455], ["As", 0.87, 0.6099, 0.0447], ["Ga", 0.994, 0.2278, 0.9934], ["Ga", 0.2181, 0.0196, 0.994], ["Ga", 0.9915, 0.7387, 0.0068], ["Ga", 0.2215, 0.5397, 0.9923], ["Ga", 0.5355, 0.222, 0.0005], ["Ga", 0.7481, 0.0088, 0.0076], ["Ga", 0.5212, 0.7423, 0.0041], ["Ga", 0.7211, 0.5141, 0.0025], ["Ga", 0.6137, 0.2118, 0.4862], ["O", 0.3049, 0.5151, 0.9484], ["Ti", 0.033, 0.5502, 0.7758], ["Ti", 0.5457, 0.8257, 0.7836], ["O", 0.0093, 0.5023, 0.8334], ["Ga", 0.045, 0.6538, 0.9241], ["O", 0.833, 0.7256, 0.5724], ["O", 0.1375, 0.7893, 0.6763], ["O", 0.7255, 0.6956, 0.4543], ["Ti", 0.106, 0.6403, 0.6863], ["Ti", 0.3293, 0.1894, 0.517], ["Ti", 0.3295, 0.3378, 0.6017], ["Ti", 0.5549, 0.3494, 0.9133], ["O", 0.0981, 0.6488, 0.9754], ["Ga", 0.6509, 0.604, 0.9285], ["O", 0.3441, 0.1024, 0.822], ["O", 0.957, 0.5602, 0.5667], ["O", 0.6786, 0.198, 0.607], ["O", 0.5217, 0.52, 0.9084], ["Ti", 0.0369, 0.2649, 0.5398], ["O", 0.075, 0.088, 0.4293], ["O", 0.4614, 0.2838, 0.4958], ["O", 0.2219, 0.2648, 0.6319], ["O", 0.3515, 0.5471, 0.8484], ["Ti", 0.4061, 0.8625, 0.4851], ["Ga", 0.2452, 0.9127, 0.5586], ["O", 0.9803, 0.7344, 0.5114], ["O", 0.9971, 0.3661, 0.5022], ["Ga", 0.7633, 0.1285, 0.9374], ["O", 0.1337, 0.6712, 0.4358], ["O", 0.5223, 0.5741, 0.6831], ["O", 0.7382, 0.309, 0.4721], ["O", 0.4639, 0.9895, 0.894], ["O", 0.6084, 0.1242, 0.53], ["O", 0.63, 0.8781, 0.8251], ["O", 0.7344, 0.9976, 0.9012], ["O", 0.1491, 0.6611, 0.5742], ["O", 0.5521, 0.1773, 0.7406], ["O", 0.9684, 0.7849, 0.9087], ["Ga", 0.1101, 0.8968, 0.6388], ["O", 0.4966, 0.9838, 0.7666], ["Ti", 0.5541, 0.135, 0.5781], ["O", 0.6828, 0.0862, 0.6852], ["Ti", 0.0736, 0.1859, 0.6297], ["O", 0.9821, 0.8268, 0.6128], ["O", 0.1433, 0.3206, 0.9005], ["Ti", 0.5894, 0.4708, 0.6481], ["Ti", 0.8482, 0.4496, 0.8325], ["O", 0.438, 0.0075, 0.6802], ["Ti", 0.3015, 0.6301, 0.5519], ["Ti", 0.8318, 0.8407, 0.9306], ["Ti", 0.3896, 0.522, 0.7102], ["O", 0.2115, 0.2716, 0.5355], ["Ti", 0.5677, 0.7106, 0.5938], ["O", 0.5996, 0.8551, 0.7198], ["O", 0.4823, 0.0076, 0.595], ["O", 0.463, 0.4015, 0.6244], ["O", 0.0161, 0.6294, 0.7302], ["O", 0.9219, 0.3286, 0.8694], ["O", 0.0764, 0.1257, 0.5819], ["O", 0.314, 0.7913, 0.5302], ["O", 0.8592, 0.2318, 0.7191], ["O", 0.0536, 0.5506, 0.6437], ["O", 0.9129, 0.8457, 0.4286], ["O", 0.5017, 0.8435, 0.9639], ["Ti", 0.5229, 0.336, 0.7484], ["Ga", 0.4189, 0.9228, 0.6352], ["Ti", 0.1377, 0.0478, 0.4739], ["O", 0.7387, 0.4737, 0.9497], ["Ti", 0.4742, 0.1322, 0.7937], ["Ti", 0.351, 0.5784, 0.9024], ["O", 0.6567, 0.6032, 0.622], ["O", 0.6479, 0.4387, 0.7529], ["O", 0.0853, 0.0512, 0.6548], ["O", 0.2872, 0.0275, 0.5212], ["Ga", 0.984, 0.0191, 0.554], ["O", 0.8986, 0.2235, 0.6393], ["O", 0.8635, 0.7757, 0.977], ["O", 0.0308, 0.1055, 0.5097], ["O", 0.2553, 0.1096, 0.8978], ["Ti", 0.6285, 0.636, 0.4888], ["O", 0.614, 0.6258, 0.9829], ["Ti", 0.0705, 0.4518, 0.8818], ["O", 0.7532, 0.4794, 0.871], ["O", 0.6541, 0.1235, 0.9813], ["O", 0.4091, 0.5383, 0.7618], ["O", 0.4513, 0.2705, 0.8845], ["O", 0.4796, 0.9963, 0.4689], ["O", 0.8374, 0.996, 0.9627], ["Ti", 0.7199, 0.5813, 0.7538], ["Ti", 0.7667, 0.2168, 0.6768], ["O", 0.2635, 0.9086, 0.6126], ["O", 0.718, 0.7397, 0.9134], ["O", 0.1619, 0.5839, 0.8929], ["O", 0.6272, 0.1508, 0.4358], ["O", 0.8042, 0.0757, 0.8306], ["O", 0.1783, 0.608, 0.7891], ["Ti", 0.0834, 0.5056, 0.5955], ["O", 0.5005, 0.3143, 0.9592], ["O", 0.0859, 0.8924, 0.5523], ["Ti", 0.6439, 0.7553, 0.6802], ["Ga", 0.4159, 0.4337, 0.4816], ["O", 0.9642, 0.5012, 0.9185], ["O", 0.7516, 0.8372, 0.654], ["O", 0.6472, 0.8431, 0.5828], ["Ti", 0.5548, 0.0222, 0.7134], ["O", 0.4534, 0.2969, 0.7922], ["Ti", 0.873, 0.4313, 0.476], ["O", 0.6309, 0.6311, 0.5461], ["O", 0.4174, 0.6561, 0.5842], ["O", 0.4184, 0.3674, 0.7082], ["Ti", 0.3969, 0.1211, 0.8719], ["Ti", 0.3343, 0.6157, 0.8021], ["O", 0.7763, 0.5226, 0.5092], ["Ti", 0.7989, 0.8595, 0.6023], ["O", 0.5103, 0.7871, 0.6427], ["O", 0.3392, 0.5337, 0.5125], ["O", 0.6814, 0.3561, 0.6703], ["O", 0.0105, 0.1711, 0.7951], ["O", 0.8759, 0.2201, 0.5495], ["O", 0.1138, 0.1318, 0.969], ["O", 0.8785, 0.3762, 0.423], ["O", 0.0297, 0.3481, 0.588], ["O", 0.8975, 0.2493, 0.9495], ["O", 0.1108, 0.8905, 0.4696], ["Ti", 0.3979, 0.8795, 0.928], ["Ti", 0.7819, 0.5641, 0.5611], ["O", 0.272, 0.9319, 0.9541], ["O", 0.2473, 0.5709, 0.6945], ["Ti", 0.0209, 0.753, 0.4618], ["O", 0.7368, 0.6449, 0.7059], ["O", 0.4121, 0.2263, 0.5696], ["O", 0.6272, 0.6863, 0.7766], ["O", 0.2504, 0.4692, 0.5846], ["O", 0.5207, 0.7524, 0.4889], ["O", 0.8337, 0.3093, 0.8021], ["O", 0.8443, 0.9899, 0.5759], ["O", 0.853, 0.5554, 0.7863], ["O", 0.0366, 0.4005, 0.7571], ["O", 0.7015, 0.2628, 0.91], ["Ti", 0.1192, 0.1671, 0.9126], ["Ga", 0.833, 0.3792, 0.9164], ["Ti", 0.0023, 0.7365, 0.5642], ["O", 0.2584, 0.1793, 0.465], ["O", 0.5427, 0.5186, 0.4598], ["Ti", 0.9384, 0.2753, 0.763], ["O", 0.7635, 0.4244, 0.5873], ["O", 0.3659, 0.3958, 0.4314], ["O", 0.5632, 0.1192, 0.8376], ["O", 0.0077, 0.1106, 0.8795], ["Ti", 0.816, 0.2734, 0.5932], ["O", 0.948, 0.564, 0.4552], ["Ti", 0.6749, 0.0079, 0.8524], ["O", 0.4071, 0.7621, 0.7986], ["O", 0.3667, 0.7327, 0.9064], ["O", 0.3363, 0.8319, 0.4411], ["Ti", 0.9225, 0.1776, 0.8398]]}, "structure_after_r2scan": {"lattice_angstrom": [[11.336, 0.0, 0.0], [0.0, 11.336, 0.0], [0.0, 0.0, 34.408]], "sites_fractional": [["Ga", 0.9879, 0.9861, 0.4018], ["Ga", 0.2744, 0.2632, 0.4179], ["Ga", 0.9828, 0.4921, 0.4058], ["Ga", 0.2462, 0.736, 0.406], ["Ga", 0.5209, 0.0248, 0.4185], ["Ga", 0.7479, 0.2548, 0.4173], ["Ga", 0.4882, 0.4882, 0.4069], ["Ga", 0.7834, 0.7685, 0.4115], ["As", 0.1303, 0.3692, 0.3745], ["As", 0.38, 0.1264, 0.3742], ["As", 0.1348, 0.8762, 0.3663], ["As", 0.3767, 0.6212, 0.3666], ["As", 0.6291, 0.3731, 0.3712], ["As", 0.8604, 0.1248, 0.3709], ["As", 0.6282, 0.8795, 0.3763], ["As", 0.8751, 0.6298, 0.3664], ["Ga", 0.9988, 0.2474, 0.3319], ["Ga", 0.2567, 0.0074, 0.329], ["Ga", 0.0044, 0.7524, 0.3275], ["Ga", 0.2464, 0.4934, 0.3292], ["Ga", 0.5003, 0.2501, 0.3303], ["Ga", 0.7449, 0.9977, 0.3296], ["Ga", 0.5056, 0.7548, 0.3305], ["Ga", 0.748, 0.5002, 0.3287], ["As", 0.125, 0.125, 0.2883], ["As", 0.375, 0.375, 0.2883], ["As", 0.125, 0.625, 0.2883], ["As", 0.375, 0.875, 0.2883], ["As", 0.625, 0.125, 0.2883], ["As", 0.875, 0.375, 0.2883], ["As", 0.625, 0.625, 0.2883], ["As", 0.875, 0.875, 0.2883], ["Ga", 0.0, 0.0, 0.2471], ["Ga", 0.25, 0.25, 0.2471], ["Ga", 0.0, 0.5, 0.2471], ["Ga", 0.25, 0.75, 0.2471], ["Ga", 0.5, 0.0, 0.2471], ["Ga", 0.75, 0.25, 0.2471], ["Ga", 0.5, 0.5, 0.2471], ["Ga", 0.75, 0.75, 0.2471], ["As", 0.125, 0.375, 0.2059], ["As", 0.375, 0.125, 0.2059], ["As", 0.125, 0.875, 0.2059], ["As", 0.375, 0.625, 0.2059], ["As", 0.625, 0.375, 0.2059], ["As", 0.875, 0.125, 0.2059], ["As", 0.625, 0.875, 0.2059], ["As", 0.875, 0.625, 0.2059], ["Ga", 0.0, 0.25, 0.1647], ["Ga", 0.25, 0.0, 0.1647], ["Ga", 0.0, 0.75, 0.1647], ["Ga", 0.25, 0.5, 0.1647], ["Ga", 0.5, 0.25, 0.1647], ["Ga", 0.75, 0.0, 0.1647], ["Ga", 0.5, 0.75, 0.1647], ["Ga", 0.75, 0.5, 0.1647], ["As", 0.125, 0.125, 0.1236], ["As", 0.375, 0.375, 0.1236], ["As", 0.125, 0.625, 0.1236], ["As", 0.375, 0.875, 0.1236], ["As", 0.625, 0.125, 0.1236], ["As", 0.875, 0.375, 0.1236], ["As", 0.625, 0.625, 0.1236], ["As", 0.875, 0.875, 0.1236], ["Ga", 0.0022, 0.9991, 0.0842], ["Ga", 0.2503, 0.2526, 0.0783], ["Ga", 0.0048, 0.4889, 0.0817], ["Ga", 0.2488, 0.7553, 0.081], ["Ga", 0.4961, 0.9992, 0.0817], ["Ga", 0.7497, 0.2556, 0.0839], ["Ga", 0.492, 0.5039, 0.0812], ["Ga", 0.7548, 0.7449, 0.0845], ["As", 0.1215, 0.3763, 0.0325], ["As", 0.3711, 0.1187, 0.0362], ["As", 0.1186, 0.882, 0.0393], ["As", 0.3698, 0.6344, 0.0377], ["As", 0.6214, 0.3739, 0.0429], ["As", 0.8813, 0.1302, 0.0465], ["As", 0.6311, 0.8708, 0.0454], ["As", 0.8664, 0.6062, 0.0451], ["Ga", 0.9977, 0.2233, 0.9955], ["Ga", 0.2192, 0.0194, 0.9932], ["Ga", 0.9888, 0.7377, 0.0091], ["Ga", 0.2205, 0.5407, 0.9942], ["Ga", 0.5328, 0.2213, 0.0026], ["Ga", 0.7504, 0.007, 0.0099], ["Ga", 0.5261, 0.7429, 0.0012], ["Ga", 0.7152, 0.5199, 0.0011], ["Ga", 0.6118, 0.2102, 0.4866], ["O", 0.2993, 0.5115, 0.9494], ["Ti", 0.0135, 0.5535, 0.7775], ["Ti", 0.5249, 0.8254, 0.7946], ["O", 0.9925, 0.5065, 0.8366], ["Ga", 0.0411, 0.6565, 0.927], ["O", 0.8376, 0.7191, 0.5687], ["O", 0.1363, 0.7814, 0.6763], ["O", 0.7287, 0.6929, 0.4547], ["Ti", 0.0947, 0.6356, 0.6874], ["Ti", 0.3328, 0.1943, 0.5216], ["Ti", 0.3163, 0.3312, 0.6004], ["Ti", 0.547, 0.3434, 0.9149], ["O", 0.097, 0.6495, 0.9777], ["Ga", 0.6614, 0.594, 0.9204], ["O", 0.3385, 0.1043, 0.8174], ["O", 0.9691, 0.5586, 0.562], ["O", 0.6868, 0.2103, 0.6094], ["O", 0.517, 0.5128, 0.9091], ["Ti", 0.0366, 0.261, 0.5416], ["O", 0.0722, 0.0935, 0.4315], ["O", 0.463, 0.2867, 0.4974], ["O", 0.2153, 0.2605, 0.6327], ["O", 0.3372, 0.5381, 0.8518], ["Ti", 0.4101, 0.8357, 0.4845], ["Ga", 0.2474, 0.9132, 0.5581], ["O", 0.9906, 0.7376, 0.5088], ["O", 0.0063, 0.3537, 0.5018], ["Ga", 0.7565, 0.126, 0.9408], ["O", 0.1218, 0.6733, 0.4329], ["O", 0.4962, 0.5956, 0.6896], ["O", 0.7382, 0.3007, 0.4714], ["O", 0.4684, 0.9964, 0.8906], ["O", 0.6071, 0.125, 0.5312], ["O", 0.6141, 0.8727, 0.8354], ["O", 0.7161, 0.9959, 0.907], ["O", 0.1517, 0.6647, 0.5761], ["O", 0.5657, 0.1606, 0.7392], ["O", 0.9666, 0.7882, 0.9115], ["Ga", 0.1119, 0.888, 0.638], ["O", 0.4994, 0.9684, 0.7668], ["Ti", 0.5632, 0.1405, 0.5804], ["O", 0.6834, 0.0738, 0.6807], ["Ti", 0.0685, 0.1781, 0.6331], ["O", 0.985, 0.821, 0.6112], ["O", 0.1312, 0.3208, 0.9006], ["Ti", 0.551, 0.4596, 0.6594], ["Ti", 0.8313, 0.4604, 0.8365], ["O", 0.4354, 0.0002, 0.6805], ["Ti", 0.2971, 0.6254, 0.5516], ["Ti", 0.8288, 0.8405, 0.9333], ["Ti", 0.3755, 0.5308, 0.7172], ["O", 0.2166, 0.2745, 0.544], ["Ti", 0.5658, 0.6893, 0.5949], ["O", 0.6069, 0.8516, 0.711], ["O", 0.4971, 0.0123, 0.5984], ["O", 0.4441, 0.3976, 0.6267], ["O", 0.0031, 0.629, 0.731], ["O", 0.8971, 0.3377, 0.8731], ["O", 0.0655, 0.1235, 0.5846], ["O", 0.3136, 0.7889, 0.5306], ["O", 0.8355, 0.2316, 0.7217], ["O", 0.0438, 0.5501, 0.6441], ["O", 0.9168, 0.8569, 0.4309], ["O", 0.5031, 0.8537, 0.9632], ["Ti", 0.5401, 0.3219, 0.742], ["Ga", 0.4216, 0.9196, 0.6344], ["Ti", 0.1442, 0.0608, 0.475], ["O", 0.7367, 0.4695, 0.9495], ["Ti", 0.4723, 0.1271, 0.79], ["Ti", 0.3522, 0.5754, 0.905], ["O", 0.6273, 0.584, 0.6313], ["O", 0.6396, 0.4411, 0.7567], ["O", 0.0854, 0.0408, 0.6556], ["O", 0.2868, 0.0397, 0.5263], ["Ga", 0.9813, 0.0152, 0.555], ["O", 0.8994, 0.2229, 0.6431], ["O", 0.8591, 0.7741, 0.9795], ["O", 0.0338, 0.1051, 0.5119], ["O", 0.2459, 0.107, 0.8928], ["Ti", 0.6377, 0.6276, 0.4896], ["O", 0.6126, 0.6259, 0.9786], ["Ti", 0.0624, 0.4578, 0.8839], ["O", 0.7343, 0.5146, 0.8715], ["O", 0.6526, 0.1223, 0.9848], ["O", 0.388, 0.5515, 0.7681], ["O", 0.4429, 0.2694, 0.8837], ["O", 0.4558, 0.9767, 0.4647], ["O", 0.8389, 0.9961, 0.9646], ["Ti", 0.7038, 0.5876, 0.7572], ["Ti", 0.7553, 0.2111, 0.6762], ["O", 0.2663, 0.9062, 0.6121], ["O", 0.7167, 0.742, 0.9145], ["O", 0.1541, 0.5874, 0.8945], ["O", 0.6201, 0.1432, 0.437], ["O", 0.7791, 0.0809, 0.8388], ["O", 0.1568, 0.6121, 0.7937], ["Ti", 0.0808, 0.5045, 0.5963], ["O", 0.4896, 0.3062, 0.9599], ["O", 0.0885, 0.8936, 0.5517], ["Ti", 0.6371, 0.7348, 0.6769], ["Ga", 0.4154, 0.4347, 0.4813], ["O", 0.9608, 0.5022, 0.9223], ["O", 0.7521, 0.804, 0.6492], ["O", 0.6433, 0.8247, 0.5805], ["Ti", 0.5589, 0.0059, 0.7113], ["O", 0.4504, 0.2911, 0.7825], ["Ti", 0.8793, 0.4157, 0.4743], ["O", 0.6391, 0.6105, 0.5492], ["O", 0.4176, 0.6412, 0.5827], ["O", 0.4363, 0.3844, 0.7049], ["Ti", 0.389, 0.1247, 0.868], ["Ti", 0.3106, 0.6205, 0.8087], ["O", 0.7789, 0.5126, 0.5061], ["Ti", 0.7913, 0.8476, 0.5988], ["O", 0.5059, 0.7813, 0.6398], ["O", 0.3298, 0.5299, 0.5117], ["O", 0.6526, 0.3428, 0.678], ["O", 0.979, 0.1708, 0.7972], ["O", 0.8741, 0.2223, 0.5504], ["O", 0.1145, 0.1321, 0.9682], ["O", 0.8819, 0.3624, 0.4215], ["O", 0.0207, 0.3477, 0.5898], ["O", 0.8926, 0.2444, 0.9537], ["O", 0.1412, 0.899, 0.469], ["Ti", 0.4016, 0.8828, 0.9265], ["Ti", 0.7955, 0.5565, 0.5568], ["O", 0.2768, 0.9387, 0.9519], ["O", 0.2301, 0.5581, 0.6993], ["Ti", 0.0372, 0.776, 0.4613], ["O", 0.7267, 0.6314, 0.7086], ["O", 0.4187, 0.2263, 0.5715], ["O", 0.6068, 0.699, 0.7773], ["O", 0.2433, 0.4699, 0.5856], ["O", 0.5379, 0.7496, 0.4971], ["O", 0.8115, 0.3179, 0.8059], ["O", 0.8394, 0.9821, 0.5743], ["O", 0.8383, 0.5638, 0.789], ["O", 0.0154, 0.4014, 0.7607], ["O", 0.6945, 0.2604, 0.9127], ["Ti", 0.1136, 0.1659, 0.9117], ["Ga", 0.8361, 0.3691, 0.9232], ["Ti", 0.0077, 0.7372, 0.5625], ["O", 0.2579, 0.1893, 0.468], ["O", 0.5417, 0.5216, 0.4601], ["Ti", 0.9119, 0.2794, 0.7661], ["O", 0.7797, 0.4323, 0.5892], ["O", 0.3666, 0.3963, 0.4312], ["O", 0.5534, 0.126, 0.8348], ["O", 0.9909, 0.1198, 0.8817], ["Ti", 0.8288, 0.2821, 0.5952], ["O", 0.9503, 0.5441, 0.4557], ["Ti", 0.6453, 0.0081, 0.8607], ["O", 0.3849, 0.7666, 0.81], ["O", 0.3696, 0.7314, 0.9083], ["O", 0.3537, 0.7652, 0.4441], ["Ti", 0.8956, 0.1829, 0.843]]}, "definitions": "The barrier for holes is the channel's valence edge less the insulator's, and that for electrons is the insulator's conduction edge less the channel's. By our own rule, the glass's valence edge passes over one filled level for every 20 anions, which in oxides usually puts it 0.2 to 0.7 eV under the highest, and with nitrogen can put it further. Its conduction edge passes over up to as many empty levels that are spread over fewer than ten atoms.", "run_times": ["r²SCAN and HSE06 on the channel's crystal in our DFT code (8 atoms): 46 s on 16 vCPUs (Intel Xeon).", "melt, quench and vibrations of the glass with PET-MAD, 6 runs (116 atoms): 2,723 to 2,980 s each on 4 vCPUs (AMD EPYC).", "r²SCAN relaxation of the glass in our DFT code, 6 runs (116 atoms): 163 to 1,344 s each on 16 vCPUs (AMD EPYC).", "levels of the glass in our DFT code, once with HSE06 and twice with dielectric-dependent PBE0, 6 runs (116 atoms): 419 to 991 s each on 16 vCPUs (AMD EPYC, Intel Xeon).", "melt and quench of the insulator on the channel with PET-MAD, 10 runs (245 atoms): 866 to 1,186 s each on 16 vCPUs (Intel Xeon).", "r²SCAN relaxation of the stack in our DFT code, 10 runs (245 atoms): 267 to 731 s each on 16 vCPUs (Intel Xeon)."]}